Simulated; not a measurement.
{"formula": "V6IrPd", "space_group": "Pm-3", "property": "relaxed structure and formation energy", "method": {"name": "r²SCAN", "program": "dft", "known_error": "On alloys and other crystals with few anions or none in our tests, it missed measured formation enthalpies by 0.05 eV per atom and volumes by 1.5% on average. Its competing phases and elements may have used any of our builds. Put on one zero, their energies agreed within 0.13 meV per atom in nine of ten, but about one magnetic run in fifty ended in another state."}, "notes": ["A learned potential took the relaxation's first steps, and DFT finished it. No distortion of lower symmetry was looked for, except any that an order of spins or orbitals brings, so the crystal may be unstable against one.", "The values with spin–orbit coupling rest on a further run, with no atom moved. All the others leave it out.", "The hull is built from a list of measured and predicted phases of these elements, in the same method. Most of those were relaxed by a learned potential and then loosely by DFT, which in a few left the potential's cell as it was.", "In our tests the cohesive energies of 22 transition metals missed by 0.4 eV per atom on average, and a compound carries its elements' errors in proportion.", "The states at the Fermi level are averaged over about 0.1 eV.", "The formation energy is relative to bcc V, fcc Ir and fcc Pd (ferromagnetic in r²SCAN, unlike the real metal; the moments lower that metal by about 10 meV per Pd atom).", "Our list of phases has no other structure of this formula, so none was compared."], "values": {"formation_energy_eV_per_atom": -0.349, "energy_above_hull_meV_per_atom": 14, "cohesive_energy_eV_per_atom": 5.26, "band_gap_eV": 0.0, "states_at_fermi_level_per_eV_per_atom": 1.06, "unenhanced_sommerfeld_coefficient_mJ_per_K2_per_mol_of_atoms": 2.49, "density_g_per_cm3": 9.27, "volume_Å3_per_atom": 13.53, "magnetic_order": "none", "formation_energy_with_spin_orbit_eV_per_atom": -0.355, "band_gap_with_spin_orbit_eV": 0.0, "states_at_fermi_level_with_spin_orbit_per_eV_per_atom": 1.05, "dimensions_of_bonding": 3, "is_polar": false, "nearest_neighbours_Å": {"V–V": 2.36, "V–Ir": 2.66, "V–Pd": 2.67}, "neighbours": {"V": "10 V (1 at 2.36, 1 at 2.40 and 8 at 2.92 Å), 2 Ir at 2.66 Å and 2 Pd at 2.67 Å", "Ir": "12 V at 2.66 Å [icosahedron]", "Pd": "12 V at 2.67 Å [icosahedron]"}, "lowest_mixture_of_other_formulas": [{"formula": "V7Ir", "space_group": "I4/mmm", "share_of_atoms": 0.375, "formation_energy_eV_per_atom": -0.31, "structure_is_from": "Alexandria"}, {"formula": "V3Ir", "space_group": "Pm-3n", "share_of_atoms": 0.312, "formation_energy_eV_per_atom": -0.563, "structure_is_from": "the Materials Project"}, {"formula": "V3Pd2", "space_group": "I4/mmm", "share_of_atoms": 0.312, "formation_energy_eV_per_atom": -0.228, "structure_is_from": "OQMD"}], "energy_above_that_mixture_meV_per_atom": 14}, "structure": {"cell": {"a": 4.766}, "sites": [["V", "6f", 0.2478, 0, 0.5], ["Ir", "1a", 0, 0, 0], ["Pd", "1b", 0.5, 0.5, 0.5]], "relaxed_in": "r²SCAN", "before_relaxation": {"source": "a calculated one from the Open Quantum Materials Database", "space_group": "Pm-3", "cell": {"a": 4.772}, "sites": [["V", "6f", 0.2469, 0, 0.5], ["Ir", "1a", 0, 0, 0], ["Pd", "1b", 0.5, 0.5, 0.5]]}}, "notes_on_the_results": {"notes": ["The relaxed crystal is itself among the listed phases, one from OQMD.", "No lower state came from starting with parallel or opposed spins."]}, "run_times": {"relaxation_and_ground_state": ["The learned potential PET-OMat, first guess at the structure, which DFT may not use (8 atoms): 10 s on 4 vCPUs (AMD EPYC).", "r²SCAN single point, 8 runs (8 atoms): from 7 s (5×5×5 k-mesh, spin-polarised) to 39 s (432 k-points, spin-polarised, light settings) on 4 vCPUs (AMD EPYC), summing to 2.0 min.", "r²SCAN single point, 3 runs (16 atoms, spin-polarised, light settings): from 12 s (6×6×6 k-mesh) to 25 s (216 k-points) on 16 vCPUs (AMD EPYC), summing to 50 s.", "r²SCAN relaxation (8 atoms, 432 k-points, 5 steps): 18 s on 4 vCPUs (AMD EPYC).", "r²SCAN single point with band energies (8 atoms, 432 k-points, bands at 121 k-points): 14 s on 4 vCPUs (AMD EPYC).", "r²SCAN single point with density of states (8 atoms, 250 k-points, 2,000-point k-mesh for the density of states): 14 s on 4 vCPUs (AMD EPYC).", "r²SCAN+SOC single point with density of states (8 atoms, 250 k-points, 2,000-point k-mesh for the density of states): 15 s on 16 vCPUs (AMD EPYC).", "Together these used 29 vCPU-minutes."]}}